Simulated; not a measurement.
{"material": "amorphous In₈₄Si₁₆ oxide", "nominal_atomic_percent": {"In": 32.56, "O": 61.24, "Si": 6.2}, "how_its_cells_were_made": "The learned potential PET-MAD-S 1.6 cooled 6 melts of about 98 atoms (starting temperature 3000 to 3600 K) at 67 to 230 K/ps, with its pressure corrected to DFT's, to 45% of their starting temperature, and then to 300 K in a few ps. VASP, in r²SCAN+rVV10 without spin, then relaxed each glass's atoms and volume at 0 K. Springs kept the hot anions from pairing. So fast a quench leaves more disorder than a real glass has, and the composition may really crystallise or unmix.", "cell": "Number 6 of 6. One cell's values scatter about the glass's.", "atoms_in_the_cell": {"In": 32, "O": 60, "Si": 6}, "structure": {"method": "A learned potential's quench, last relaxed in r²SCAN+rVV10 by our DFT code.", "cubic_cell_side_angstrom": 10.77, "positions_angstrom": {"In": [[4.39, 6.59, 5.17], [6.57, 9.0, 7.23], [2.83, 4.44, 2.03], [0.01, 3.29, 6.99], [5.24, 9.81, 3.64], [0.0, 7.57, 1.5], [3.22, 4.25, 7.11], [2.85, 8.25, 2.65], [8.84, 5.97, 6.81], [5.02, 3.75, 10.13], [5.84, 7.76, 0.37], [10.27, 8.77, 6.21], [8.77, 8.09, 9.56], [8.58, 10.16, 1.52], [2.1, 1.97, 9.11], [8.02, 3.42, 8.87], [0.35, 0.05, 3.32], [0.33, 5.05, 9.85], [0.9, 9.72, 9.94], [2.7, 10.08, 5.95], [8.57, 4.97, 1.21], [8.14, 3.07, 5.04], [6.78, 0.46, 9.99], [3.46, 1.05, 1.52], [0.06, 5.97, 4.31], [8.05, 7.49, 3.42], [4.43, 2.6, 4.46], [5.37, 1.42, 7.19], [9.45, 0.56, 7.81], [5.67, 5.54, 2.62], [6.7, 2.32, 2.36], [2.99, 6.76, 10.4]], "O": [[1.53, 3.94, 8.49], [4.9, 10.2, 8.03], [0.35, 6.8, 6.58], [1.0, 4.39, 3.32], [10.33, 9.44, 8.31], [4.65, 5.26, 8.63], [3.86, 2.58, 8.22], [3.8, 1.0, 5.77], [5.01, 1.0, 2.98], [6.29, 6.7, 4.26], [9.2, 7.26, 5.09], [0.12, 1.93, 4.23], [6.68, 6.93, 9.37], [4.22, 8.39, 9.8], [7.38, 9.56, 3.45], [9.56, 6.18, 2.6], [9.65, 4.51, 5.48], [7.07, 5.03, 7.55], [4.6, 5.71, 0.54], [7.51, 10.58, 8.18], [8.94, 10.34, 5.74], [3.81, 8.7, 4.68], [2.86, 6.26, 6.61], [7.15, 6.67, 1.61], [0.6, 1.4, 7.68], [0.83, 1.21, 10.6], [10.12, 3.51, 0.39], [9.99, 9.15, 0.19], [8.76, 2.42, 7.03], [2.6, 10.58, 9.21], [9.88, 1.08, 1.67], [1.67, 5.46, 0.64], [4.97, 3.61, 2.5], [3.34, 2.8, 0.34], [7.7, 3.98, 3.06], [9.66, 6.43, 10.63], [7.12, 3.96, 0.02], [5.53, 7.2, 7.0], [4.35, 4.46, 5.4], [9.05, 1.54, 9.83], [6.21, 2.48, 5.61], [7.34, 9.2, 10.74], [2.27, 10.42, 2.47], [0.85, 9.9, 5.12], [9.83, 9.16, 2.82], [4.71, 0.14, 10.61], [7.18, 0.85, 1.14], [1.13, 7.42, 3.3], [1.52, 6.73, 8.92], [2.13, 8.7, 7.34], [2.6, 2.52, 3.27], [6.26, 2.25, 8.98], [7.94, 1.24, 3.95], [4.79, 8.67, 1.96], [1.84, 8.3, 0.59], [8.39, 7.89, 7.51], [3.65, 6.15, 3.11], [6.33, 10.31, 5.55], [9.66, 4.67, 8.34], [1.67, 3.47, 5.69]], "Si": [[7.74, 10.61, 4.72], [1.29, 3.02, 4.16], [10.15, 1.87, 0.28], [5.97, 6.1, 8.15], [4.08, 9.97, 9.43], [1.75, 7.15, 7.36]]}}, "density": {"method": "The volume that VASP's r²SCAN+rVV10 gave after the learned potential's quench.", "known_error": "It was 4% from the measured density (root mean square) in 45 oxide glasses and dense films.", "g_per_cm3": 6.38}, "thermal_conductivity": {"method": "Calculated by the harmonic theory of Allen and Feldman, in r²SCAN+rVV10 without spin, by our plane-wave PAW DFT code. That relaxed the cell's atoms again at its volume, to 0.003 eV/Å, and found its force constants by perturbation theory, at 500 eV and Γ. They were interpolated to 4×4×4 wavevectors, with the long-ranged forces of the Born charges. A mode's diffusivity sums its couplings to the others by the heat flux, and we gave that sum's delta function a Gaussian's standard deviation of 1.1 meV, which is four spacings of the lower half of the modes. The modes have Bose–Einstein statistics, and the structure is frozen at every temperature. Anharmonicity, the long free paths of sound waves, any electrons' heat and a film's interfaces are left out.", "known_error": "It usually reads low, and it failed its check on films. For about 55 bulk oxide glasses at room temperature, it gave a median 0.8 of the measured value, and 0.65 to 1.1 for eight in ten. About a quarter of those were measured as diffusivities, which we multiplied by our own heat capacities. For 19 oxide and nitride films the median was 0.8 too, but that range was 0.5 to 1.6, and it predicted the changes between one laboratory's films no better than assuming none. In–Zn and In–Ga–Zn oxides read 0.45 to 0.75, and no oxide of Hf or Zr could be checked. Other temperatures are nearly unchecked, and the cold values can be much lower still, as Si₃N₄'s was at 100 K.", "cautions": ["Some of these results are doubtful; see the notes after them."], "at_300_k_w_per_m_k": 0.765, "along_x_y_and_z_at_300_k_w_per_m_k": [0.8, 0.768, 0.728], "by_temperature_w_per_m_k": {"100 K": 0.439, "150 K": 0.574, "200 K": 0.664, "250 K": 0.724, "300 K": 0.765, "400 K": 0.815, "500 K": 0.842, "600 K": 0.858}, "notes_on_the_results": {"cautions": ["In this cell, the Bragg reflections are near or over our limit for a glass, so there may be some crystalline order."]}}, "dielectric_response": {"method": "Perturbation theory in r²SCAN+rVV10 by our DFT code, on a shifted 2×2×2 mesh, with the ions' part from the harmonic modes at Γ. One soft mode can dominate that part in a cell.", "known_error": "These weren't themselves checked against measurements. In 356 oxide cells both constants were a median 2% above those of a method in VASP, whose static constant erred by about 25% against measured oxides. That one was 1.6 to 1.8 times too high for five of nine films with much La or Zr, and only 0.4 to 0.6 of the four highest measured constants, those of Nb₂O₅, SrTa₂O₆, LaLuO₃ and a bismuth borate.", "electronic_dielectric_constant": 4.13, "static_dielectric_constant": 21.6, "mean_born_charges_e": {"In": 3.29, "O": -2.08, "Si": 3.27}}, "notes_on_the_results": {"remarks": ["1 of the 6 melts showed Bragg peaks at first, and ended amorphous only when cooled again, faster."]}, "run_times": ["r²SCAN+rVV10 relaxation, perturbation theory with a field and Allen–Feldman sums in our DFT code (98 atoms): 560 s on 16 vCPUs (AMD EPYC)."]}